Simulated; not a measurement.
{"formula": "AuSnF6", "space_group": "P-1", "property": "a calculation that gave no result", "of": {"calculation": "magnetocrystalline anisotropy", "settings": {"functional": "r2SCAN", "self-consistent": false}}, "method": {"name": "magnetocrystalline anisotropy, for the crystal as relaxed in r²SCAN+rVV10", "program": "dft"}, "notes": ["The remaining notes are on the crystal's structure and ground state.", "Without a U, the gap in r²SCAN+rVV10 of a compound with moments on an open d shell can be several times too narrow.", "With spin–orbit coupling a gap in r²SCAN+rVV10 is usually too narrow, so it needn't be nearer the real one than the gap without.", "r²SCAN+rVV10 can choose the wrong magnetic order, or give one to a crystal that really has none."], "structure": {"cell": {"a": 5.107, "b": 4.966, "c": 5.602, "alpha": 69.22, "beta": 86.57, "gamma": 60.28}, "sites": [["Au", "1a", 0, 0, 0], ["Sn", "1f", 0.5, 0, 0.5], ["F", "2i", 0.1342, 0.129, 0.2741], ["F", "2i", 0.2233, 0.2114, 0.7306], ["F", "2i", 0.4745, 0.4145, 0.285]], "relaxed_in": "r²SCAN+rVV10", "starting_structure": "a calculated one from the Alexandria database"}, "ground_state": {"method": "r²SCAN+rVV10", "program": "dft", "energy_above_hull_meV_per_atom": 29, "magnetic_order": "antiferromagnetic"}, "notes_on_the_results": {"notes": ["The anisotropy is not settled, since second variation couldn't be solved, and self-consistent runs alone aren't made for an order of so low a symmetry. The finest k-mesh has 45 points, with a smearing of 0.05 eV."]}, "run_times": {"this_calculation": ["r²SCAN single point with force-theorem magnetic anisotropy, stopped by an error (16 atoms, 45 k-points, spin-polarised): 24 s on 16 vCPUs (AMD EPYC).", "r²SCAN single point (16 atoms, 45 k-points, spin-polarised): 15 s on 16 vCPUs (AMD EPYC).", "pymatgen, Ewald sums of magnetic dipoles: 1 s on 4 vCPUs (Intel Xeon).", "Together these used 10 vCPU-minutes."]}}